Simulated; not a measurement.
{"formula": "Li3SmSb2", "space_group": "P-3m1", "property": "point defect", "of": {"defect": "Li vacancy", "site": ["Li", "1a", 0, 0, 0]}, "method": {"name": "r²SCAN supercell at one k-point, searched from several starting structures in PBEsol, corrected for its size, and set against HSE06's band edges", "program": "VASP 6.6.1, with our DFT code for the band edges and the permittivity, and pydefect 0.10.1 for the correction", "known_error": "This sort of defect wasn't checked systematically, but donors' levels deeper than 0.1 eV were 0.4 eV from measured ones on average, and anion vacancies' 0.6 eV; formation energies were 0.5 eV off for Schottky and Frenkel pairs, nearly all in halides, and a like calculation of neutral oxygen vacancies was 0.8 eV off; those tests had no host whose gap r²SCAN closes."}, "notes": ["The remaining notes are on the crystal's structure and ground state.", "Sm is calculated as trivalent, with its 4f electrons held in the core, so their moment and levels are left out. Its PAW file is pslibrary's, regenerated with an added f projector that was set by agreement with VASP.", "The ground state's values with spin–orbit coupling are our DFT code's without it, plus the changes that VASP finds in r²SCAN, since our DFT code can't add it with our PAW files that hold 4f electrons in the core."], "caution": "The crystal's structure or ground state is in some doubt; see the notes after the results.", "structure": {"cell": {"a": 4.567, "c": 7.279}, "sites": [["Li", "1a", 0, 0, 0], ["Li", "2d", "1/3", "2/3", 0.1463], ["Sm", "1b", 0, 0, 0.5], ["Sb", "2d", "1/3", "2/3", 0.7526]], "relaxed_in": "r²SCAN", "starting_structure": "a calculated one from the Materials Project"}, "values": {"stable_charges": [0, -1], "transition_levels": [{"charges": "0/-1", "above_valence_band_eV": 0.0, "below_conduction_band_eV": 0.07, "kind": "shallow acceptor"}], "formation_energy_with_fermi_level_at_valence_band_top_eV": {"0": -0.06, "-1": -0.05}, "formation_energy_with_fermi_level_in_mid_gap_eV": -0.09, "growth_for_these_energies": {"favours_the_defect": "most", "chemical_potentials_from_elements_at_0_K_eV": {"Li": -1.01}, "in_equilibrium_with": ["solid LiSmSb₂ from OQMD"]}, "opposite_growth": {"chemical_potentials_from_elements_at_0_K_eV": {"Li": -0.1}, "in_equilibrium_with": ["solid Li₃Sb from the Materials Project", "solid LiSmSb from OQMD"], "adds_to_formation_energy_eV": 0.9}}, "ground_state": {"method": "r²SCAN", "program": "our DFT code", "energy_above_hull_meV_per_atom": 0, "magnetic_order_without_4f_moments": "none"}, "notes_on_the_results": {"notes": ["Charges from +1 to −1 were calculated, in a supercell of 54 atoms whose images lie 10.7 Å apart. There, at one mean-value k-point, away from Γ, VASP relaxed nine defect structures with PBEsol, and then, with r²SCAN, the best at each charge that the defect held. A relaxation stops, often at its first step in the second functional, once it is predicted to gain under 4 meV more in the first or 8 meV in the second, and that gain is counted. One that runs out of steps may have up to 50 meV left. The size correction (after Kumagai and Oba) uses a static permittivity of 26 to 29 by axis, from our DFT code's perturbation theory with r²SCAN. That functional gives this crystal next to no gap, so the permittivity is a rough one, from a coarse k-mesh that avoids the points of high symmetry, and with the response to a field in HSE06. Of two sites it is on the one that is lowest at a charge of −1, by 0.15 eV in PBEsol. Its other charges were started only there, and on another site its levels may differ.", "Aligned by the mean electrostatic potential, HSE06's valence-band top lies 0.13 eV below r²SCAN's, and its conduction-band bottom 0.01 eV below r²SCAN's, whose bands overlap by 0.04 eV with the supercell's settings. Since its bands meet or nearly do, r²SCAN's edges needn't be the same states as HSE06's, so whatever rests on them is rough. Spin–orbit coupling is left out, and may narrow that gap by up to a few tenths of an eV. The 4f electrons of Sm are held in the core, so any band edge, level or trapping that they would bring is left out. Unless it is said below, a deep level stays put while those edges move, so its depth changes by that edge's shift.", "The level (0/−1) is shallow: no deeper state of its hole was found by a search that began in PBEsol, and a hydrogen-like model with a calculated band mass of 0.23 free-electron masses binds it by under 0.01 eV.", "At a charge of −1, its 6 nearest Li (at first 2.84 Å away) move about 0.15 Å inwards, and its 6 nearest Sb (at first 3.19 Å away) move about 0.05 Å outwards.", "When neutral it costs about nothing, so it mixes freely with the host.", "The level (0/−1) lies so near the conduction-band bottom that the charge −1 may not be stable. With so narrow a gap in r²SCAN the bands are far from parabolic, so the band mass is rough, and so is a shallow level's depth.", "The remaining notes are on the crystal's structure and ground state.", "The ground state's bands, in r²SCAN, touch or overlap only slightly, and that functional can close a real gap."]}, "run_times": {"this_property": ["Our DFT code, r²SCAN single point, 2 runs (6 atoms): 6 s (100 k-points) and 9 s (320 k-points) on 4 vCPUs (Intel Xeon).", "Our DFT code, HSE06 single point (6 atoms, 144 k-points): 17 s on 16 vCPUs (AMD EPYC).", "Our DFT code, r²SCAN single point with band energies (6 atoms, 196 k-points, bands at 4 k-points): 7 s on 4 vCPUs (Intel Xeon).", "Our DFT code, r²SCAN DFPT permittivity and Born charges with their ground state, stopped by an error (6 atoms, 75 k-points): 41 s on 16 vCPUs (Intel Xeon).", "Our DFT code, HSE06 DFPT permittivity and Born charges with their ground state (6 atoms, 75 k-points): 8.2 min on 16 vCPUs (AMD EPYC).", "Our DFT code, r²SCAN DFPT Γ-point phonons with their ground state (6 atoms, 75 k-points): 5.8 min on 4 vCPUs (Intel Xeon).", "pydefect, finite-size charge corrections, 8 runs: 2 to 3 s each on 4 vCPUs, summing to 21 s.", "Its runs, timed or not, include those on the perfect crystal, and any on an element, but not those behind its hull of competing phases."]}}